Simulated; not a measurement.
{"formula": "MnTa4C2S4", "space_group": "P2/m", "property": "band gap", "method": {"name": "HSE06, without phonons or spin–orbit coupling", "program": "dft", "known_error": "In our tests HSE06 left no gap in two magnets that are measured to have one of about 1 eV or more."}, "notes": ["The calculation keeps the crystal's symmetry, so it could miss a gap that needs orbitals or charges to order, or atoms to pair.", "The remaining notes are on the crystal's structure and ground state.", "r²SCAN can give a metal moments that are too large, or that the real one lacks, and can choose the wrong order."], "structure": {"cell": {"a": 5.766, "b": 3.34, "c": 8.961, "beta": 101.84}, "sites": [["Mn", "1a", 0, 0, 0], ["Ta", "2m", 0.1201, 0, 0.3739], ["Ta", "2n", 0.3678, 0.5, 0.6267], ["C", "1f", 0, 0.5, 0.5], ["C", "1g", 0.5, 0, 0.5], ["S", "2m", 0.2714, 0, 0.8158], ["S", "2n", 0.2342, 0.5, 0.1833]], "relaxed_in": "r²SCAN", "starting_structure": "a calculated one, made by putting other elements into a structure from the Materials Project or the Crystallography Open Database and relaxing it with the learned potential PET-OMat"}, "values": {"band_gap_eV": 0.0}, "ground_state": {"method": "r²SCAN", "program": "dft", "energy_above_hull_meV_per_atom": 23, "band_gap_eV": 0.0, "band_gap_with_spin_orbit_eV": 0.0, "magnetic_order": "antiferromagnetic"}, "run_times": {"this_property": ["HSE06 single point with band energies (22 atoms, 54 k-points, bands at 10 k-points, spin-polarised): 1.9 min on 16 vCPUs (AMD EPYC).", "HSE06 single point with band energies (22 atoms, 54 k-points, bands at 10 k-points, spin-polarised): 87 s on 32 vCPUs (AMD EPYC).", "PBEsol+U single point, 2 runs (22 atoms, 12 k-points, spin-polarised): 11 to 14 s each on 4 vCPUs (AMD EPYC).", "PBEsol+U search for the lowest filling of the orbitals (22 atoms, 12 k-points, spin-polarised, light settings): 70 s on 4 vCPUs (AMD EPYC).", "Together these used 83 vCPU-minutes."]}}